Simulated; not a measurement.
{"formula": "Zr3Ir2", "space_group": "P-3m1", "property": "plasma frequency and Fermi velocity", "method": {"name": "r²SCAN", "program": "The DFT code and BoltzTraP2 26.3.1", "known_error": "In our tests on 28 metals, its plasma frequencies missed the measured ones by 13% in the median and were mostly too high, most of all in the magnets Fe and FeSn, at 1.7 and 2.6 times the measured."}, "notes": ["BoltzTraP2 interpolated the bands from 231 irreducible k-points. The sums over the Fermi surface are at 300 K, without spin–orbit coupling. The plasma frequency is Drude's, unscreened. All electrons are taken to have one mean free path λ, which isn't calculated. Correlations that make electrons heavier are left out."], "structure": {"cell": {"a": 4.554, "c": 5.703}, "sites": [["Zr", "1a", 0, 0, 0], ["Zr", "2d", "1/3", "2/3", 0.3422], ["Ir", "2d", "1/3", "2/3", 0.8275]], "relaxed_in": "r²SCAN", "starting_structure": "a calculated one from the Alexandria database"}, "values": {"plasma_frequency_eV": 4.38, "rms_fermi_velocity_1e5_m_per_s": 5.13, "resistivity_times_mean_free_path_1e-16_ohm_m2": 14.0, "lowest_plasma_frequency_eV": 4.11, "highest_plasma_frequency_eV": 4.89, "resistivity_times_mean_free_path_along_best_axis_1e-16_ohm_m2": 11.3, "resistivity_times_mean_free_path_along_worst_axis_1e-16_ohm_m2": 15.9}, "ground_state": {"method": "r²SCAN", "program": "dft", "energy_above_hull_meV_per_atom": 51, "magnetic_order": "none"}, "notes_on_the_results": {"notes": ["The plasma frequency is 4.11 eV in the ab plane and 4.89 along c, with a root mean square of 4.38. On their own k-mesh, these sums have 0.57 states per eV and atom at the Fermi level.", "The resistivity times λ is 15.9 × 10⁻¹⁶ Ω m² in the ab plane and 11.3 along c, with a harmonic mean of 14.0.", "The remaining notes are on the crystal's structure and ground state.", "Another structure of this formula, one built by analogy with a form of Ho₃Ir₂, in space group I4/mcm, lies 36 meV per atom below the crystal."]}, "run_times": {"this_property": ["r²SCAN single point with band energies, 3 runs (5 atoms, 525 k-points): from 8 s (bands at 94 k-points) to 14 s (bands at 320 k-points) on 4 vCPUs (AMD EPYC), summing to 33 s.", "BoltzTraP2, band interpolation and Boltzmann transport, 2 runs (5 atoms): 7 s (4 bands, 94 irreducible k-points) and 7 s (5 bands, 231 irreducible k-points) on 4 vCPUs (Intel Xeon).", "Together these used 3.1 vCPU-minutes."]}}